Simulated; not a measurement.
{"formula": "Hf6CuIn2", "space_group": "P-62m", "property": "electric field gradients and quadrupole couplings", "method": {"name": "r²SCAN", "program": "dft", "known_error": "In our tests on 74 crystals, 83 quadrupole couplings of various elements lay typically 10% from the measured ones, and within 25% four times in five, though small ones can be far off."}, "notes": ["The gradients are for atoms at rest. Vzz is the tensor's principal value of largest size. A coupling is the size of eQVzz/h, for the isotope's tabulated quadrupole moment Q (Stone, IAEA, INDC(NDS)-0833, 2021). A site's number counts its element's sites in the structure's order.", "Spin–orbit coupling is left out, which can move the gradients at and beside Hf and In. In our tests it moved some heavy elements' by next to nothing, and Bi's in Bi₂Se₃ by over half."], "caution": "Some of these results are doubtful; see the notes after them.", "values": {"sites": {"Hf1": {"Vzz_1e21_V_per_m2": -18.5, "asymmetry": 0.98, "isotope": "177Hf", "quadrupole_coupling_size_MHz": 1506, "highest_NQR_line_MHz": 289}, "Hf2": {"Vzz_1e21_V_per_m2": -7.46, "asymmetry": 0.13, "isotope": "177Hf", "quadrupole_coupling_size_MHz": 608, "highest_NQR_line_MHz": 130}, "Cu": {"Vzz_1e21_V_per_m2": 5.06, "asymmetry": 0.0, "Vzz_axis": "along c", "isotope": "63Cu", "quadrupole_coupling_size_MHz": 26.9, "highest_NQR_line_MHz": 13.4}, "In": {"Vzz_1e21_V_per_m2": 17.2, "asymmetry": 0.0, "isotope": "115In", "quadrupole_coupling_size_MHz": 321, "highest_NQR_line_MHz": 53.5}}}, "structure": {"cell": {"a": 7.976, "c": 3.424}, "sites": [["Hf", "3f", 0.3898, 0, 0], ["Hf", "3g", 0.7486, 0, 0.5], ["Cu", "1a", 0, 0, 0], ["In", "2d", "1/3", "2/3", 0.5]], "relaxed_in": "r²SCAN", "starting_structure": "a calculated one from the Alexandria database"}, "ground_state": {"method": "r²SCAN", "program": "dft", "energy_above_hull_meV_per_atom": 27, "magnetic_order": "none"}, "notes_on_the_results": {"notes": ["By Löwdin's projections, Cu's d orbitals hold 9.55 electrons, and dxy + dx²−y² − (dxz + dyz)/2 − dz² is +0.01, with z along the axis of Vzz. These counts move charge from anions to cations, so they compare only between sites with like neighbours, and to about 0.03 electron. A positive imbalance makes Vzz more positive, but uneven p orbitals, which aren't counted, often outweigh it.", "At Hf1, Hf2 and In, a coarser mesh of k-points may change the gradient by up to a quarter, or by 0.04 × 10²¹ V/m² where it is small.", "Where the asymmetry is near 1, Vzz's sign and axis say little."]}, "run_times": {"this_property": ["r²SCAN single point with electric field gradients (9 atoms, 2,904 k-points): 42 s on 16 vCPUs (Intel Xeon).", "r²SCAN single point with electric field gradients (9 atoms, 1,216 k-points): 99 s on 4 vCPUs (Intel Xeon).", "r²SCAN single point (9 atoms, 686 k-points): 1.7 min on 4 vCPUs (Intel Xeon).", "Together these used 25 vCPU-minutes."]}}